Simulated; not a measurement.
{"formula": "CoFe2Se4", "space_group": "C2/m", "property": "altermagnetism and spin splitting", "method": {"name": "r²SCAN", "program": "dft", "known_error": "Its classing of a given order agreed with a second analysis for all 137 antiferromagnets in our tests, so it is as sure as the calculated order and structure."}, "notes": ["These values belong to the calculated collinear order, which may well not be the real one, and another order would have others.", "In the calculated order, spins are parallel out to 2.63 Å, and opposed in half of the Fe–Fe pairs at 2.90 Å and in all of the Co–Co pairs at 3.37 Å. The real crystal's pattern can be another.", "The remaining notes are on the crystal's structure and ground state.", "Without a U, r²SCAN can turn an insulating sulfide or selenide with moments into a metal, as r²SCAN did GaV₄S₈ in our tests, though most such metals had no gap in HSE06 either.", "r²SCAN can give a metal moments that are too large, or that the real one lacks, and can choose the wrong order."], "caution": "The crystal's structure or ground state is in some doubt; see the notes after the results.", "values": {"is_altermagnet": false, "largest_spin_moment_within_a_sphere_μB": 2.92}, "structure": {"cell": {"a": 14.817, "b": 3.375, "c": 7.089, "beta": 129.01}, "sites": [["Co", "2a", 0, 0, 0], ["Fe", "4i", 0.2281, 0, 0.3084], ["Se", "4i", 0.1222, 0, 0.4727], ["Se", "4i", 0.3797, 0, 0.0141]], "relaxed_in": "r²SCAN", "starting_structure": "a calculated one from the Materials Project"}, "ground_state": {"method": "r²SCAN", "program": "dft", "energy_above_hull_meV_per_atom": 99, "magnetic_order": "antiferromagnetic"}, "notes_on_the_results": {"notes": ["It isn't an altermagnet, since a translation takes one spin's atoms to the other's, which makes the two spins' bands the same at every k-point. None of the orders that were searched is one.", "The remaining notes are on the crystal's structure and ground state.", "The crystal's relaxation moved far from the starting structure.", "Another structure of this formula, one from the Materials Project in space group Cm, lies 8 meV per atom below the crystal.", "In its magnetic order, a distortion strains the crystal by up to 0.3% and shifts atoms by up to 0.03 Å, which is averaged out in the structure that is given."]}}